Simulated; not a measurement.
{"step": "SiF4* → SiF3* + F*", "face": "Mo₃Si(110)", "about": "Part of a network of reactions for the thermal atomic layer deposition of Mo3Si on itself. The slab was cut from the crystal at rev-vdW-DF2's lattice (a = 4.891 Å), and is 6.7 Å thick, with its lowest 44% of atoms held and Si outermost. In rev-vdW-DF2 it had the lowest surface energy of 15 endings of 5 low-index faces that aren't polar, each in its smallest cell, at chemical potentials midway between those of the film's equilibria with its two neighbouring solids. In rev-vdW-DF2's tests of this slab with Cl, CO and an adatom, a finer k-mesh than the energies' moved an energy of adsorption by up to 0.008 eV (0.5%), a wider cell (where the site was the same) by 0.005 eV (0.3%), and more held layers by 0.05 eV (3.1%), where the percentages are of those energies' mean size.", "method": "Plane-wave PAW DFT in our DFT code. rev-vdW-DF2 made the structures and vibrations, from starts that learned potentials proposed, and r²SCAN+rVV10, optB88-vdW and RPBE are single points on those structures. optB88-vdW is close kin to rev-vdW-DF2, so their agreement shows little, and RPBE has no dispersion, so it binds large fragments too weakly. A star marks what is adsorbed. Each fragment is alone in its cell on a clean face, where a film that grows is crowded and rough. Energies are electronic, with no zero-point energy unless they say so. The slab is Mo48Si24, with its lowest 32 atoms held, in a cell of 1.35 nm² by 25 Å, with a dipole correction. Its k-mesh is 2×2 shifted for structures and 3×3 shifted for energies, which are extrapolated from a Gaussian smearing of 0.2 eV. Each energy had a search for lower electronic states. rev-vdW-DF2's also tested for a magnet, and the other methods have spin only where it found one. Wavenumbers are with the slab held still, so by the reduced mass the stretch of a bond to one of its atoms is too low, by up to about half where that atom is much the lighter. Reactants and products are each at their lowest found, and apart, from runs that aren't among those timed here. For a metal complex that any cycle doses, a whole silane, H2, O2, O3 and N2O, that is only among the forms in which it lands from the gas. Free molecules and solids were relaxed in rev-vdW-DF2 too, in cells and meshes of their own, and each method has one cutoff for them and the slab. Atoms count as bonded within 1.22 times the sum of their covalent radii plus 0.1 Å, and hollows of different stacking aren't told apart.", "search": "The learned potential PET-MAD began 18 scans and 40 guesses with the bonds half made, and refined the lowest, which it also tried at 24 other places. Another learned potential climbed from 32 copies of the lowest tops. DFT tried 5 of the lowest paths, and a lower one may exist. Moves between sites and conformers are taken to be faster than the step. One calculator jumped between all these structures, which is the likely cause of any warning on its trajectory's energy.", "known_errors": ["Against 15 barriers of small molecules on Ru, Rh, Ir and NiAl, derived from measurements (three are those of functionals that match molecular beams, one of them RPBE), the mean absolute error was 0.41 eV (46% of the mean size) in rev-vdW-DF2, 0.50 (55%) in r²SCAN+rVV10, 0.35 (39%) in optB88-vdW and 0.16 (18%) in RPBE. On average rev-vdW-DF2 put the 7 from the gas 0.56 eV (77%) too low, the 5 splittings on the surface 0.29 eV (31%) too low and the 3 recombinations 0.28 eV (22%) too high. In rev-vdW-DF2, 29 differences between them of over 0.2 eV (0.87 on average) were 58% off, and 86% had the right sign. So rev-vdW-DF2 missed our pass mark (0.2 eV and 25%, with differences under 50% off and 85% right in sign). RPBE met it. Trends between faces are barely tested. No measured case had a halogen, a precursor or a large ligand, or was on Mo or a silicide.", "A random 162 steps were searched again on PET-MAD alone, about three times as hard and from another seed. In rev-vdW-DF2 its top was over 0.1 eV lower (about 14% of a typical barrier) in 24, and that much higher in 11. Only 10 of the lower ones were converged saddles that lead to the products, and those were at most 0.5 eV lower.", "As a test of the program alone, VASP made r²SCAN+rVV10 single points on the same structures for 1099 steps of smaller fragments without spin. Its barriers differed from our DFT code's by a mean 0.004 eV (0.6% of their mean size), and by at most 0.03."], "outcome": "The top is a saddle that was converged on DFT's forces, with a negative curvature along its mode. DFT relaxations from its two sides gave the structures before and after it. Those could stop at 0.05 eV/Å, so either may be a shelf and no true minimum.", "top_above_the_reactants_eV": {"rev-vdW-DF2": 0.65, "r²SCAN+rVV10": 0.8, "optB88-vdW": 0.66, "RPBE": 1.05, "range": "0.40 eV, 51% of their mean size (0.15 eV without RPBE)"}, "top_above_the_free_molecule_eV": {"rev-vdW-DF2": 0.43, "r²SCAN+rVV10": 0.52, "optB88-vdW": 0.37, "RPBE": 1.15, "range": "0.78 eV, 126% of their mean size (0.15 eV without RPBE)", "signs": "agree"}, "reaction_energy_eV": {"rev-vdW-DF2": -0.43, "r²SCAN+rVV10": -0.26, "optB88-vdW": -0.44, "RPBE": -0.26, "range": "0.18 eV, 52% of their mean size (0.18 eV without RPBE)", "signs": "agree"}, "rates": {"about": "By transition-state theory, at kT/h over the highest in free energy of the top and the two sides, with no tunnelling, diffusion or count of equivalent paths. Where two fragments meet, a constant is per site, and is to be multiplied by both coverages. The adsorbate's atoms vibrate harmonically on a rigid slab, with imaginary modes and those under 50 cm⁻¹ raised to that, which understates the entropy of what is loosely bound.", "°C": [200, 300, 400], "forward": {"rev-vdW-DF2_zero_point_change_to_the_top_eV": -0.05, "rev-vdW-DF2_prefactor_over_the_top_at_300_°C_per_s": "2.3e+11", "log10_rate_constant_per_s": {"rev-vdW-DF2": [5.0, 6.1, 7.0], "r²SCAN+rVV10": [3.4, 4.8, 5.8], "optB88-vdW": [4.9, 6.0, 6.9], "RPBE": [0.7, 2.6, 4.0], "range": [4.3, 3.5, 3.0], "range_without_RPBE": [1.6, 1.3, 1.2]}}, "backward": {"rev-vdW-DF2_zero_point_change_to_the_top_eV": -0.01, "rev-vdW-DF2_prefactor_over_the_top_at_300_°C_per_s": "9.2e+11", "log10_rate_constant_per_s": {"rev-vdW-DF2": [0.5, 2.5, 3.9], "r²SCAN+rVV10": [0.8, 2.7, 4.1], "optB88-vdW": [0.4, 2.4, 3.8], "RPBE": [-1.9, 0.5, 2.2], "range": [2.7, 2.2, 1.9], "range_without_RPBE": [0.4, 0.3, 0.3]}}, "from_the_gas": {"about": "Of an ideal gas that is trapped at every collision, and then either leaves or takes this step, on 15 sites a nm².", "collisions_per_site_and_s_at_10_Pa": [7900.0, 7200.0, 6600.0], "log10_chance_per_collision": {"rev-vdW-DF2": [-8.0, -7.1, -6.4], "r²SCAN+rVV10": [-9.0, -7.9, -7.1], "optB88-vdW": [-7.4, -6.5, -5.9], "RPBE": [-15.7, -13.4, -11.8], "range": [8.3, 6.9, 5.9], "range_without_RPBE": [1.6, 1.4, 1.2]}}}, "in_rev-vdW-DF2": {"apart": {"SiF4*": "no bond to the slab", "F*": "F to 1 Si", "SiF3*": "Si to 1 Mo"}, "along_the_path": {"before": {"eV_against_the_top_on_the_structures_mesh": -0.21, "parting_Si2–F4_Å": 1.69, "bonded": "F to 1 Mo (×2); Si to 2 Mo"}, "top": {"eV_against_the_top_on_the_structures_mesh": 0.0, "parting_Si2–F4_Å": 2.03, "bonded": "Si to 1 Mo and 1 Si; F to 1 Mo"}, "after": {"eV_against_the_top_on_the_structures_mesh": -0.49, "parting_Si2–F4_Å": 3.43, "bonded": "Si to 1 Mo; F to 1 Mo"}}, "at_the_top": {"bonds_to_the_slab_Å": {"Si2–Mo(s)": [2.67], "Si2–Si(s)": [2.87], "F4–Mo(s)": [2.06]}, "own_bonds_Å": {"F1–Si2": 1.66, "Si2–F3": 1.61, "Si2–F4": 2.03, "Si2–F5": 1.61}, "bader_charge_e": -0.84, "bader_charges_e": {"F1": -0.85, "Si2": 2.46, "F3": -0.84, "F4": -0.76, "F5": -0.85}, "work_function_eV": {"clean": 4.7, "with_it": 5.62}, "d_band_centre_of_the_bonded_atoms_when_clean_eV": -0.28, "largest_move_of_a_slab_atom_Å": 0.16, "wavenumbers_cm-1": "135i 44 79 82 116 138 192 265 290 313 406 450 694 777 858", "structure_Å": "F1 0.00 0.00 2.31; Si2 1.60 0.33 2.05; F3 2.21 -0.90 2.89; F4 3.55 0.67 1.56; F5 1.74 1.67 2.93; Mo(s) 0.73 0.45 -0.47; Si(s) 2.25 -1.55 -0.03; Mo(s) 3.84 0.73 -0.48"}}, "notes": ["SiF4* is taken as it lands from the gas, with no full bond from its Si to the slab. A form with one may be much lower, and may be the one in which it lands on another face.", "In RPBE the reactant lies above the free molecule at this structure, so that method's rates here mean little."], "run_times": ["a search for a fragment's poses with the learned potential PET-MAD (77 atoms): 509 s on 16 vCPUs (AMD EPYC).", "a search for a step's saddles with the learned potential PET-MAD (77 atoms): 2,081 s on 16 vCPUs (AMD EPYC).", "rev-vdW-DF2 search for a saddle and its ends in our DFT code, with the learned potential PET-MAD choosing the steps, 2 runs (77 atoms): 460 to 2,323 s each on 16 vCPUs (AMD EPYC).", "rev-vdW-DF2 relaxation of a slab in our DFT code (72 atoms): 31 s on 16 vCPUs (AMD EPYC).", "rev-vdW-DF2 single point on a slab in our DFT code, with a search for lower electronic states, 3 runs (72 to 77 atoms): 15 to 389 s each on 16 vCPUs (AMD EPYC).", "r²SCAN+rVV10 single point on a slab in our DFT code, with a search for lower electronic states, 2 runs (72 to 77 atoms): 108 to 209 s each on 16 vCPUs (AMD EPYC).", "optB88-vdW single point on a slab in our DFT code, with a search for lower electronic states, 2 runs (72 to 77 atoms): 43 to 70 s each on 16 vCPUs (AMD EPYC).", "RPBE single point on a slab in our DFT code, with a search for lower electronic states, 2 runs (72 to 77 atoms): 35 to 68 s each on 16 vCPUs (AMD EPYC).", "searches for saddles and their ends with a learned potential, and not DFT (77 atoms): 27 s on one shared H100.", "rev-vdW-DF2 force constants of an adsorbate by finite differences in our DFT code (77 atoms): 521 s on 16 vCPUs (AMD EPYC)."]}